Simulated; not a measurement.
{"formula": "NaCu2(SeO4)2(OH)2", "space_group": "C2/m", "property": "surface energy and band edges", "of": {"face": "(2 0 -3)", "terminations": ["OH (out of O5H), with 4 O (out of O5H) at 0.92 Å and Se at 1.12 Å beneath it as cut", "OH (out of O5H), with 4 O (out of O5H) at 0.92 Å and Se at 1.12 Å beneath it as cut"]}, "method": {"name": "r²SCAN on a slab", "program": "dft", "known_error": "Magnets with a gap are untested, and on ten faces of other crystals ionisation energies were on average 0.8 eV too low in r²SCAN and 0.4 eV off in HSE06, and up to 1.7 and 1.1 too low."}, "notes": ["The slab was started in the crystal's magnetic order, and no other was tried at the face.", "The band edges are the crystal's own, and leave out the face's states in the gap, which either side may hold.", "The moments are sizes, for each element's outermost atoms, however deep those lie. Each is within a sphere whose radius is about 0.4 of its atom's shortest bond, so a change in that bond at the face changes the value by that alone.", "The cut isn't flat, but goes round some atoms.", "The cut breaks 5.4 Cu–O (2.38 to 2.43 Å) and 5.4 Na–O (2.48 to 2.53 Å) bonds per nm², besides 5.4 H···O (1.77 Å) hydrogen bonds, for the two new faces together.", "The slab's two sides end in the same planes, but their atoms may lie differently, so its energy and stress are their means, and any pair of numbers has one for each.", "The slab's atoms weren't shaken in DFT, so any distortion that orders the orbitals at the face may have been missed. In our tests with a U on six faces whose ions have a choice of orbitals, shaking lowered two surface energies, by 12 and 23%.", "The slab is bare and stoichiometric. A learned potential (PET-OMat) chose its cut and starting positions, from which r²SCAN relaxed it, with its middle held. A reconstruction may have been missed.", "The remaining notes are on the crystal's structure and ground state.", "r²SCAN can choose the wrong magnetic order, or give one to a crystal that really has none."], "caution": "Some of these results are doubtful; see the notes after them.", "structure": {"cell": {"a": 9.377, "b": 6.232, "c": 7.803, "beta": 121.88}, "sites": [["Na", "2a", 0, 0, 0], ["Cu", "4f", 0.25, 0.25, 0.5], ["H", "4i", 0.2112, 0, 0.6981], ["Se", "4i", 0.4151, 0, 0.1946], ["O", "4i", 0.1716, 0, 0.5539], ["O", "4i", 0.276, 0, 0.956], ["O", "4i", 0.3195, 0, 0.3201], ["O", "8j", 0.0364, 0.2812, 0.2493]], "relaxed_in": "r²SCAN", "starting_structure": "a calculated one from the Materials Project", "slab": {"atoms": 238, "thickness_A": 18.2, "surface_cell": {"a": 12.28, "b": 12.46, "gamma": 76.6}}}, "values": {"mean_surface_energy_J_per_m2": 0.26, "ionisation_energy_eV": [6.99, 6.99], "electron_affinity_eV": [6.41, 6.41], "empty_surface_states_below_conduction_bottom_eV": 0.2, "mean_tensile_surface_stress_averaged_over_directions_N_per_m": 0.4, "outer_atoms_move_out_from_slab_middle_A": [{"O": -0.25, "H": -0.06}, {"H": -0.06, "O": -0.25}], "moment_within_spheres_of_topmost_atoms_μB": [{"Cu": {"least": 0.01, "greatest": 0.65}}, {"Cu": {"least": 0.01, "greatest": 0.65}}], "their_moment_within_spheres_in_the_crystal_μB": [{"Cu": {"least": 0, "greatest": 0.65}}, {"Cu": {"least": 0, "greatest": 0.65}}]}, "ground_state": {"method": "r²SCAN", "program": "dft", "energy_above_hull_meV_per_atom": 27, "magnetic_order": "antiferromagnetic"}, "notes_on_the_results": {"notes": ["Relaxing moves H atoms by up to 1.4 Å, so the values are of a face that has rearranged, and may no longer end as it was cut.", "The surface energy isn't converged with thickness, or else the two slabs' spins or orbitals are in different states: a thinner slab gives 0.32 J/m².", "HSE06 wasn't run on this slab, and so gives no band edges, but it gives the crystal a gap of 2.15 eV.", "The remaining notes are on the crystal's structure and ground state.", "In its magnetic order, a distortion strains the crystal by up to 1.2% and shifts atoms by up to 0.06 Å, which is averaged out in the structure that is given.", "Without a U, the gap in r²SCAN of a compound with moments on an open d shell can be several times too narrow."]}, "run_times": {"this_property": ["The learned potential PET-OMat, first guess at the structure, which DFT may not use (34 atoms): 13 s on 4 vCPUs (AMD EPYC).", "The learned potential PET-OMat, screening and relaxations of candidate slabs, 5 runs: from 8 s (at most 96 atoms) to 15 min (at most 200 atoms, 9 faces) on 16 vCPUs (AMD EPYC), summing to 29 min.", "r²SCAN relaxation in a fixed cell, 7 runs (spin-polarised, cell with vacuum): from 3.3 min (68 atoms, 12 k-points, 7 steps) to 16 min (238 atoms, 4 k-points, 14 steps) on 16 vCPUs (AMD EPYC), summing to 48 min.", "r²SCAN single point, 15 runs (spin-polarised): from 35 s (34 atoms, 96 k-points) to 13 min (102 atoms, 60 k-points, cell with vacuum) on 16 vCPUs (AMD EPYC), summing to 82 min.", "r²SCAN single point with band energies, 4 runs (spin-polarised): from 21 s (34 atoms, 24 k-points, bands at 1 k-point) to 22 min (238 atoms, 9 k-points, bands at 14 k-points, cell with vacuum) on 16 vCPUs (AMD EPYC), summing to 38 min.", "HSE06 single point with band energies (34 atoms, 24 k-points, bands at 4 k-points, spin-polarised): 2.6 min on 16 vCPUs (AMD EPYC).", "HSE06 single point (102 atoms, 6 k-points, spin-polarised, cell with vacuum): 20 min on 16 vCPUs (AMD EPYC).", "HSE06 single point (68 atoms, 8 k-points, spin-polarised, cell with vacuum): 8.8 h on 32 vCPUs (AMD EPYC).", "Together these used 341 vCPU-hours.", "These runs were for 3 cuts of its faces together."]}}